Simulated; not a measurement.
{"formula": "YbSi2", "space_group": "I4_1/amd", "property": "relaxed structure and formation energy", "method": {"name": "r²SCAN", "program": "dft", "known_error": "On alloys and other crystals with few anions or none in our tests, it missed measured formation enthalpies by 0.05 eV per atom and volumes by 1.5% on average. Its competing phases and elements may have used any of our builds. Put on one zero, their energies agreed within 0.13 meV per atom in nine of ten, but about one magnetic run in fifty ended in another state."}, "notes": ["A learned potential took the relaxation's first steps, and DFT finished it. No distortion of lower symmetry was looked for, except any that an order of spins or orbitals brings, so the crystal may be unstable against one.", "The values with spin–orbit coupling rest on a further run, with no atom moved. All the others leave it out.", "The hull is built from a list of measured and predicted phases of these elements, in the same method. Most of those were relaxed by a learned potential and then loosely by DFT, which in a few left the potential's cell as it was.", "The states at the Fermi level are averaged over about 0.1 eV.", "The formation energy is relative to fcc Yb and diamond Si.", "r²SCAN binds trivalent Yb too weakly, by about 0.6 eV for each Yb atom beyond its usual error, and divalent YbCl₂ by 0.4, in our tests against measurement. It also puts Yb's filled 4f levels too high, which narrows the gap of a compound of divalent Yb or closes it."], "structure": {"origin_choice": 2, "cell": {"a": 4.086, "c": 13.513}, "sites": [["Yb", "4a", 0, 0.75, 0.125], ["Si", "8e", 0, 0.25, 0.2909]], "relaxed_in": "r²SCAN", "before_relaxation": {"source": "a calculated one from the Materials Project", "space_group": "I4_1/amd", "origin_choice": 2, "cell": {"a": 4.217, "c": 13.555}, "sites": [["Yb", "4a", 0, 0.75, 0.125], ["Si", "8e", 0, 0.25, 0.2908]]}}, "values": {"formation_energy_eV_per_atom": -0.557, "energy_above_hull_meV_per_atom": 0, "cohesive_energy_eV_per_atom": 4.34, "band_gap_eV": 0.0, "states_at_fermi_level_per_eV_per_atom": 0.38, "unenhanced_sommerfeld_coefficient_mJ_per_K2_per_mol_of_atoms": 0.89, "density_g_per_cm3": 6.75, "volume_Å3_per_atom": 18.8, "magnetic_order": "none", "formation_energy_with_spin_orbit_eV_per_atom": -0.561, "band_gap_with_spin_orbit_eV": 0.0, "states_at_fermi_level_with_spin_orbit_per_eV_per_atom": 0.48, "dimensions_of_bonding": 3, "is_polar": false, "nearest_neighbours_Å": {"Si–Si": 2.27, "Yb–Si": 3.03}, "neighbours": {"Yb": "12 Si (4 at 3.03 and 8 at 3.10 Å)", "Si": "3 Si (1 at 2.27 and 2 at 2.32 Å) and 6 Yb (2 at 3.03 and 4 at 3.10 Å)"}, "shortest_distances_of_other_pairs_Å": {"Yb–Yb": 3.95}, "lowest_mixture_of_other_formulas": [{"formula": "Yb4Si7", "space_group": "C2/m", "share_of_atoms": 0.917, "formation_energy_eV_per_atom": -0.587, "structure_is_by_analogy": true}, {"formula": "Si", "share_of_atoms": 0.083}], "energy_above_that_mixture_meV_per_atom": -19}, "measured": ["Measured on YbSi2 (phase not stated): density 7.54 g/cm³ (X-ray density).", "Measured on YbSi2 (hexagonal, P6/mmm): density 7.54 g/cm³."], "notes_on_the_results": {"notes": ["Only estimates put some other structures of this formula higher, so one may still be lower. They rest partly on a stored DFT result in the DFT code's r²SCAN+rVV10, shifted by a fit to the scale of the DFT code's r²SCAN, and partly on structures that a learned potential relaxed, and DFT didn't. The nearest are in space groups P6/mmm and R-3m, and are estimated to lie about 35 and 35 meV per atom higher.", "The relaxed crystal is itself among the listed phases, one from the Materials Project, and the Materials Project or the COD lists a sample in its space group.", "No lower state came from starting with parallel spins."]}, "run_times": {"relaxation_and_ground_state": ["r²SCAN single point, 5 runs (6 atoms): from 5 s (288 k-points, light settings) to 9 s (288 k-points, spin-polarised, light settings) on 4 vCPUs (AMD EPYC), summing to 37 s.", "r²SCAN relaxation (6 atoms, 288 k-points, 6 steps): 13 s on 4 vCPUs (AMD EPYC).", "r²SCAN single point with band energies (6 atoms, 400 k-points, bands at 184 k-points): 12 s on 4 vCPUs (AMD EPYC).", "r²SCAN single point with density of states (6 atoms, 147 k-points, 1,176-point k-mesh for the density of states): 12 s on 4 vCPUs (AMD EPYC).", "r²SCAN+SOC single point with density of states (6 atoms, 147 k-points, 1,176-point k-mesh for the density of states): 12 s on 16 vCPUs (AMD EPYC).", "Together these used 8.1 vCPU-minutes."]}}